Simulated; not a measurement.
{"formula": "Zn2PtO4", "space_group": "Imma", "property": "phonon spectrum", "method": {"name": "harmonic phonons by finite displacements in r²SCAN", "program": "The DFT code for the forces and phonopy 4.13 for the interpolation, with our own scripts for the force constants and sums", "known_error": "In our tests of r²SCAN on insulators without moments, the highest optical frequency at Γ, without any longitudinal shift, was typically 1.3% from the measured one (91 crystals) and the entropy at 298 K 1.2% (62), with nine in ten within about 6 and 4%, but one soft polar mode was 30% too low."}, "notes": ["The force constants are from frozen waves at 5 distinct wavevectors, on a superlattice that is at least 11 Å across.", "The LO–TO splitting is from Born charges and ε∞ found by perturbation theory with r²SCAN.", "The optical frequencies at Γ are without the shift of the longitudinal modes.", "The sums over the modes are given whether or not the crystal survives to each temperature, and leave out anharmonicity and thermal expansion.", "An instability between the calculated wavevectors could be missed, as could a weak one to a uniform strain.", "The Debye temperature is that of a Debye spectrum with the same mean frequency, and can lie far from the usual one, which rests on the sound waves.", "The dispersion's lines are in the reciprocal axes of the conventional cell, and run from Γ up to the wave that doubles the primitive cell. A point with * is interpolated, which is least sure for the lowest branches, and can make a real mode imaginary. At ζ = 0 the longitudinal modes have their shift for that direction.", "Wavevectors q are in the reciprocal axes of the conventional cell.", "The values leave out spin–orbit coupling.", "The remaining notes are on the crystal's structure and ground state.", "The gap of an oxide of Zn, Cd, In or tetravalent Sn in r²SCAN is often half the real one."], "structure": {"cell": {"a": 5.882, "b": 6.129, "c": 8.672}, "sites": [["Zn", "4c", 0.25, 0.25, 0.25], ["Zn", "4e", 0, 0.25, 0.6487], ["Pt", "4a", 0, 0, 0], ["O", "8h", 0, 0.0183, 0.233], ["O", "8i", 0.2271, 0.25, 0.9989]], "relaxed_in": "r²SCAN", "starting_structure": "a calculated one from the Materials Project"}, "values": {"has_imaginary_modes": false, "highest_frequency_cm-1": 664, "optical_frequencies_at_gamma_cm-1": [96, 130, 131, 134, 148, 149, 156, 157, 160, 164, 191, 206, 239, 260, 266, 287, 293, 312, 375, 406, 432, 436, 471, 473, 475, 497, 525, 533, 538, 543, 544, 569, 571, 572, 576, 587, 605, 624, 632], "highest_longitudinal_frequency_at_gamma_cm-1": 664, "frequencies_at_zone_boundary_cm-1": {"q = (1/2, 0, 1/2)": [62, 66, 102, 103, 128, 133, 137, 144, 145, 164, 164, 176, 180, 221, 225, 238, 239, 280, 301, 329, 358, 397, 398, 434, 434, 453, 462, 462, 500, 529, 533, 540, 547, 552, 560, 572, 574, 578, 595, 597, 627, 654], "q = (0, 1/2, 1/2)": [71, 85, 94, 98, 103, 136, 141, 151, 153, 157, 171, 178, 189, 196, 202, 218, 224, 282, 282, 336, 360, 368, 391, 398, 453, 462, 484, 492, 497, 501, 505, 522, 545, 563, 575, 575, 597, 607, 611, 620, 628, 641], "q = (0, 0, 1)": [74, 95, 98, 103, 123, 138, 144, 151, 156, 170, 170, 172, 174, 186, 191, 260, 269, 271, 310, 312, 344, 371, 412, 415, 437, 440, 451, 492, 495, 530, 535, 536, 544, 557, 562, 570, 571, 584, 597, 603, 636, 636], "q = (1/2, 1/2, 0)": [94, 94, 110, 110, 136, 136, 144, 144, 147, 147, 174, 174, 200, 200, 216, 216, 239, 239, 335, 335, 387, 387, 400, 400, 443, 443, 477, 477, 516, 516, 528, 528, 536, 536, 574, 574, 596, 596, 611, 611, 622, 622]}, "dispersion_cm-1": {"(ζ, 0, 0)": {"ζ = 0": [0, 0, 0, 99, 131, 134, 145, 148, 149, 156, 157, 160, 164, 191, 229, 239, 260, 266, 287, 293, 312, 403, 406, 436, 447, 471, 473, 475, 497, 525, 533, 538, 543, 544, 569, 572, 576, 587, 605, 624, 631, 632], "ζ = 1/2*": [63, 78, 105, 111, 123, 129, 141, 146, 148, 160, 167, 168, 168, 226, 231, 236, 240, 279, 300, 326, 358, 396, 413, 418, 439, 449, 461, 472, 504, 528, 530, 536, 542, 557, 562, 570, 572, 576, 601, 605, 623, 645], "ζ = 1": [74, 95, 98, 103, 123, 138, 144, 151, 156, 170, 170, 172, 174, 186, 191, 260, 269, 271, 310, 312, 344, 371, 412, 415, 437, 440, 451, 492, 495, 530, 535, 536, 544, 557, 562, 570, 571, 584, 597, 603, 636, 636]}, "(0, ζ, 0)": {"ζ = 0": [0, 0, 0, 96, 130, 131, 134, 148, 156, 157, 158, 160, 164, 191, 206, 239, 262, 266, 287, 293, 312, 375, 406, 432, 436, 471, 475, 481, 497, 525, 533, 543, 544, 569, 571, 571, 576, 587, 605, 624, 632, 649], "ζ = 1/2*": [62, 82, 103, 112, 114, 131, 136, 142, 152, 158, 173, 174, 181, 188, 214, 219, 226, 277, 282, 348, 355, 363, 395, 397, 456, 459, 487, 489, 498, 499, 516, 535, 547, 553, 574, 575, 576, 614, 618, 624, 627, 632], "ζ = 1": [74, 95, 98, 103, 123, 138, 144, 151, 156, 170, 170, 172, 174, 186, 191, 260, 269, 271, 310, 312, 344, 371, 412, 415, 437, 440, 451, 492, 495, 530, 535, 536, 544, 557, 562, 570, 571, 584, 597, 603, 636, 636]}, "(0, 0, ζ)": {"ζ = 0": [0, 0, 0, 96, 130, 131, 134, 148, 149, 157, 158, 164, 173, 191, 206, 239, 260, 276, 287, 303, 312, 375, 406, 432, 445, 471, 473, 475, 497, 533, 538, 543, 544, 562, 569, 571, 572, 576, 605, 605, 632, 664], "ζ = 1/2*": [54, 58, 90, 95, 125, 126, 139, 140, 149, 152, 166, 176, 183, 190, 197, 262, 268, 274, 291, 303, 329, 369, 418, 426, 428, 459, 466, 483, 495, 533, 538, 538, 544, 545, 550, 570, 590, 595, 598, 598, 634, 655], "ζ = 1": [74, 95, 98, 103, 123, 138, 144, 151, 156, 170, 170, 172, 174, 186, 191, 260, 269, 271, 310, 312, 344, 371, 412, 415, 437, 440, 451, 492, 495, 530, 535, 536, 544, 557, 562, 570, 571, 584, 597, 603, 636, 636]}}, "density_of_states": {"bin_width_cm-1": 40, "percent_of_modes": [0, 3, 7, 13, 9, 6, 5, 3, 4, 4, 6, 6, 6, 12, 8, 8, 1]}, "mean_frequency_cm-1": 354, "mean_frequency_by_element_cm-1": {"Zn": 181, "Pt": 203, "O": 479}, "debye_temperature_of_the_mean_frequency_K": 680, "widest_gap_cm-1": 0, "zero_point_energy_meV_per_atom": 65.9, "vibrational_free_energy_meV_per_atom": {"50 K": 66, "100 K": 64, "200 K": 55, "298 K": 39, "600 K": -48, "1000 K": -218}, "vibrational_entropy_J_per_K_mol_atoms": {"50 K": 1.3, "100 K": 4.9, "200 K": 12.7, "298 K": 19.5, "600 K": 34.5, "1000 K": 46.7}, "isochoric_heat_capacity_J_per_K_mol_atoms": {"50 K": 3.0, "100 K": 7.8, "200 K": 15.0, "298 K": 19.1, "600 K": 23.2, "1000 K": 24.3}, "isochoric_specific_heat_at_298_K_J_per_g_K": 0.343, "mean_on_site_force_constant_N_per_m": {"Zn": 156, "Pt": 695, "O": 231}, "rms_displacement_along_one_axis_at_298_K_Å": {"Zn": 0.079, "Pt": 0.054, "O": 0.074}, "rms_displacement_along_one_axis_at_0_K_Å": {"Zn": 0.041, "Pt": 0.025, "O": 0.051}, "rms_displacement_by_axis_at_298_K_Å": {"Zn": {"a": 0.084, "b": 0.073, "c": 0.08}, "Pt": {"a": 0.059, "b": 0.048, "c": 0.055}, "O": {"a": 0.077, "b": 0.069, "c": 0.074}}}, "ground_state": {"method": "r²SCAN", "program": "dft", "energy_above_hull_meV_per_atom": 13, "magnetic_order": "none"}, "notes_on_the_results": {"notes": ["The zone's boundary is listed only where a wave doubles the cell. The softest mode there has 60% of its kinetic energy on Pt, 25% on Zn and 15% on O. Zn moves furthest.", "The spectrum has no gap wider than 6 cm⁻¹.", "The remaining notes are on the crystal's structure and ground state.", "The crystal lies 13 meV per atom above another structure of this formula, one built by analogy with a form of Zn₂TiO₄, in space group P4_322."]}, "run_times": {"this_property": ["r²SCAN single point (14 atoms, 192 k-points): 15 s on 4 vCPUs (AMD EPYC).", "r²SCAN single point, 64 runs: from 8 s (14 atoms, 192 k-points) to 94 s (28 atoms, 96 k-points) on 16 vCPUs, summing to 24 min.", "r²SCAN DFPT permittivity and Born charges with their ground state (14 atoms, 144 k-points, further k-points of its own for the field's response): 36 s on 16 vCPUs (AMD EPYC).", "phonopy, phonon spectrum and thermal properties from given force constants (14 atoms): 5 s on 4 vCPUs (AMD EPYC).", "phonopy, phonon density of states from given force constants (14 atoms): 3 s on 4 vCPUs (AMD EPYC).", "phonopy, phonon dispersion from given force constants (14 atoms): 1 s on 4 vCPUs (AMD EPYC).", "Together these used 6.7 vCPU-hours."]}}